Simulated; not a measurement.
{"formula": "NH4FrF2", "space_group": "Pnma", "property": "electric field gradients and quadrupole couplings", "method": {"name": "r²SCAN", "program": "dft", "known_error": "In our tests on 74 crystals, 83 quadrupole couplings of various elements lay typically 10% from the measured ones, and within 25% four times in five, though small ones can be far off."}, "notes": ["The gradients are for atoms at rest. Vzz is the tensor's principal value of largest size. A coupling is the size of eQVzz/h, for the isotope's tabulated quadrupole moment Q (Stone, IAEA, INDC(NDS)-0833, 2021). A site's number counts its element's sites in the structure's order.", "We haven't compared a gradient at Fr with measurement, so the known error doesn't cover it.", "Our tests had no ²H, and no ¹⁴N in a molecule. Where water or a CH₃, NH₃ or NH₄ group turns, a measured coupling is an average, and can be far smaller.", "The values leave out spin–orbit coupling.", "The remaining notes are on the crystal's structure and ground state.", "Nearly all the compounds of Fr from which the hull is built are copies of like elements' compounds, so a missing competing phase is likelier than usual.", "The gap in r²SCAN is typically 20 to 30% too narrow, by our tests.", "With spin–orbit coupling a gap in r²SCAN is usually too narrow, so it needn't be nearer the real one than the gap without."], "structure": {"cell": {"a": 7.297, "b": 4.224, "c": 13.788}, "sites": [["Fr", "4c", 0.1156, 0.25, 0.1422], ["N", "4c", 0.3534, 0.25, 0.8901], ["H", "4c", 0.2601, 0.25, 0.8321], ["H", "4c", 0.482, 0.25, 0.8585], ["H", "8d", 0.1702, 0.5479, 0.4323], ["F", "4c", 0.1301, 0.25, 0.7395], ["F", "4c", 0.2521, 0.25, 0.4931]], "relaxed_in": "r²SCAN", "starting_structure": "a guess, made by putting other elements into another crystal's structure, with its cell estimated from like compounds, by learned potentials and a fit to DFT's volumes"}, "values": {"sites": {"Fr": {"Vzz_1e21_V_per_m2": -9.04, "asymmetry": 0.1}, "N": {"Vzz_1e21_V_per_m2": 0.47, "asymmetry": 0.61, "Vzz_axis": "towards a neighbouring H", "isotope": "14N", "quadrupole_coupling_size_MHz": 0.231, "highest_NQR_line_MHz": 0.209}, "H1": {"Vzz_1e21_V_per_m2": 2.11, "asymmetry": 0.0, "isotope": "2H", "quadrupole_coupling_size_MHz": 0.146, "highest_NQR_line_MHz": 0.109}, "H2": {"Vzz_1e21_V_per_m2": 2.69, "asymmetry": 0.05, "isotope": "2H", "quadrupole_coupling_size_MHz": 0.186, "highest_NQR_line_MHz": 0.142}, "H3": {"Vzz_1e21_V_per_m2": 2.22, "asymmetry": 0.03, "isotope": "2H", "quadrupole_coupling_size_MHz": 0.153, "highest_NQR_line_MHz": 0.116}, "F1": {"Vzz_1e21_V_per_m2": 2.97, "asymmetry": 0.2}, "F2": {"Vzz_1e21_V_per_m2": -1.82, "asymmetry": 0.29}}}, "ground_state": {"method": "r²SCAN", "program": "dft", "energy_above_hull_meV_per_atom": 0, "magnetic_order": "none"}, "notes_on_the_results": {"notes": ["By Löwdin's projections, N's p orbital along the axis of Vzz holds 1.42 electrons, and the two across it 1.44 each on average. These counts move charge from anions to cations, so they compare only between sites with like neighbours, and to about 0.03 electron. In our tests an imbalance of under 0.2 electron followed the gradient poorly."]}, "run_times": {"this_property": ["r²SCAN single point with electric field gradients (32 atoms, 135 k-points): 17 s on 16 vCPUs (Intel Xeon).", "r²SCAN single point (32 atoms, 135 k-points): 20 s on 16 vCPUs (Intel Xeon).", "Together these used 9.9 vCPU-minutes."]}}